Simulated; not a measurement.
{"formula": "Dy2Ni2Al", "space_group": "Immm", "property": "orbital make-up of the electronic states", "method": {"name": "r²SCAN, with Löwdin's projections of the states", "program": "our DFT code", "known_error": "In our tests on 61 crystals, our DFT code and VASP agreed within 0.05 eV on a centre and 1 point on a share nine times in ten, but another choice of orbitals often changes a share by 10 to 60% of itself, and typically moves a centre by 0.1 eV, or by 0.3 for an early metal's d and 0.7 for a metal's p."}, "notes": ["Our DFT code projects the states on free atoms' orbitals, made orthogonal by Löwdin's method, and our own script averages over energy, so counts and shares are approximate.", "A shell's centre is the mean energy of the middle 80% of its filled states, over all its element's atoms, and its marks are the means around their 10% and 90% points. Its count includes its share of the bonds, so a formally empty shell has one too.", "Energies are from the Fermi level, and states are counted down to −12 eV, or −17 for Dy 5d and Al 3p. A shell may have gaps between its marks, so its centre is a mean and needn't be a level. Weight in a distant band can pull a mark far out, and the centre too.", "Densities of states are of both spins, and are converged to about 5%, except beside narrow peaks and in dips. Those at the Fermi level are averaged over about 0.1 eV, so beside a steep edge they take in its tail.", "The rest of the states lies in shells that aren't named, such as most elements' outer s, or in no orbital, as between the atoms. Most metals' empty p shells aren't projected on, so their neighbours' counts and shares take in part of that weight.", "The d shell of Dy is wide enough to take in part of the neighbours' states, so its weight in the filled states and at the Fermi level can be too high.", "The remaining notes are on the crystal's structure and ground state.", "Dy is calculated as trivalent, with its 4f electrons held in the core, so their moment and levels are left out. Its PAW file is pslibrary's, regenerated with an added f projector that was set by agreement with VASP."], "caution": "The crystal's structure or ground state is in some doubt; see the notes after the results.", "values": {"filled_shells": {"Dy 5d": {"electrons_per_atom": 2.2, "centre_eV": -2.27, "lower_mark_eV": -4.8, "upper_mark_eV": -0.4}, "Ni 3d": {"electrons_per_atom": 8.9, "centre_eV": -2.03, "lower_mark_eV": -2.9, "upper_mark_eV": -1.1}, "Al 3p": {"electrons_per_atom": 2.5, "centre_eV": -2.54, "lower_mark_eV": -4.7, "upper_mark_eV": -0.3}}, "states_at_the_fermi_level_per_eV_per_atom": 0.56, "mean_states_per_eV_per_atom_in_ranges_from_the_fermi_level": {"−1.5 to 0 eV": 0.83, "−0.3 to 0 eV": 0.71, "0 to 0.3 eV": 0.64, "0 to 1.5 eV": 0.8}, "shares_at_the_fermi_level_percent": {"Dy 5d": 37, "Ni 3d": 32, "Al 3p": 22, "the rest": 10}, "states_at_the_fermi_level_per_eV_per_atom_of_its_element": {"Dy 5d": 0.51, "Ni 3d": 0.45, "Al 3p": 0.6}}, "structure": {"cell": {"a": 4.159, "b": 5.353, "c": 8.261}, "sites": [["Dy", "4i", 0, 0, 0.2978], ["Ni", "4g", 0, 0.2658, 0], ["Al", "2b", 0, 0.5, 0.5]], "relaxed_in": "r²SCAN", "starting_structure": "a calculated one from the Materials Project"}, "ground_state": {"method": "r²SCAN", "program": "our DFT code", "energy_above_hull_meV_per_atom": 0, "magnetic_order_without_4f_moments": "none"}, "notes_on_the_results": {"notes": ["Within 1.5 eV of the Fermi level the density of states, per eV and atom and averaged over about 0.1 eV, is highest (1.62) at −1.35 eV. Within 1.5 eV of the Fermi level it is lowest (0.55) at +0.05 eV.", "The remaining notes are on the crystal's structure and ground state.", "Learned potentials relaxed some other structures of this formula and put them higher, and DFT didn't calculate them, so one may still be lower."]}, "run_times": {"this_property": ["Our DFT code, r²SCAN single point with density of states (5 atoms, 11×11×11 k-mesh, 20×20×20 k-mesh for the density of states): 23 s on 16 vCPUs (AMD EPYC)."]}}